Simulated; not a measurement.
{"formula": "MoPdPt14", "space_group": "P4/mmm", "property": "plasma frequency and Fermi velocity", "method": {"name": "r²SCAN", "program": "The DFT code and BoltzTraP2 26.3.1", "known_error": "In our tests on 28 metals, its plasma frequencies missed the measured ones by 13% in the median and were mostly too high, most of all in the magnets Fe and FeSn, at 1.7 and 2.6 times the measured."}, "notes": ["BoltzTraP2 interpolated the bands from 3672 irreducible k-points. The sums over the Fermi surface are at 300 K, without spin–orbit coupling. The plasma frequency is Drude's, unscreened. All electrons are taken to have one mean free path λ, which isn't calculated. Correlations that make electrons heavier are left out."], "values": {"plasma_frequency_eV": 4.42, "rms_fermi_velocity_1e5_m_per_s": 2.85, "resistivity_times_mean_free_path_1e-16_ohm_m2": 8.22, "lowest_plasma_frequency_eV": 3.79, "highest_plasma_frequency_eV": 4.7, "resistivity_times_mean_free_path_along_best_axis_1e-16_ohm_m2": 7.65, "resistivity_times_mean_free_path_along_worst_axis_1e-16_ohm_m2": 9.63}, "structure": {"cell": {"a": 5.566, "c": 7.867}, "sites": [["Mo", "1a", 0, 0, 0], ["Pd", "1c", 0.5, 0.5, 0], ["Pt", "1b", 0, 0, 0.5], ["Pt", "1d", 0.5, 0.5, 0.5], ["Pt", "2e", 0, 0.5, 0.5], ["Pt", "2f", 0, 0.5, 0], ["Pt", "8r", 0.2471, 0.2471, 0.2446]], "relaxed_in": "r²SCAN", "starting_structure": "a calculated one from the Alexandria database"}, "ground_state": {"method": "r²SCAN", "program": "dft", "energy_above_hull_meV_per_atom": 21, "magnetic_order": "none"}, "notes_on_the_results": {"notes": ["The plasma frequency is 4.70 eV in the ab plane and 3.79 along c, with a root mean square of 4.42. On their own k-mesh, these sums have 1.40 states per eV and atom at the Fermi level.", "The resistivity times λ is 7.65 × 10⁻¹⁶ Ω m² in the ab plane and 9.63 along c, with a harmonic mean of 8.22."]}, "run_times": {"this_property": ["r²SCAN single point with band energies, 19 runs (16 atoms, 245 k-points): from 21 s (bands at 40 k-points) to 79 s (bands at 540 k-points) on 16 vCPUs (Intel Xeon), summing to 17 min.", "BoltzTraP2, band interpolation and Boltzmann transport, 5 runs (16 atoms, 20 bands): from 3 s (40 irreducible k-points) to 19 s (1,404 irreducible k-points) on 4 vCPUs (AMD EPYC), summing to 41 s.", "BoltzTraP2, band interpolation and Boltzmann transport (16 atoms, 20 bands, 3,672 irreducible k-points): 77 s on 32 vCPUs (Intel Xeon).", "Together these used 5.2 vCPU-hours."]}}